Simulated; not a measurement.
{"material": "Pm-3m MgAg(111) on Fd-3m Ti₂C(111)", "family": "joints between two conductors", "design": {"substrate": "Ti2C", "film": "MgAg", "fit": 1}, "method": "One abrupt interface between two stoichiometric slabs in vacuum, at 0 K, with the film strained to the substrate. Indices are on the axes of each space group's standard setting. Each crystal was relaxed beforehand in r²SCAN+rVV10 in VASP. The learned potential PET-MAD ranked its faces and endings, and with D3 chose the arrangement, and but for magnetic metals and some other magnets set the film's thinning and inner displacements and each slab's far face, which DFT holds as they are. r²SCAN+rVV10 in our DFT code (PAW, 480 eV, dipole correction) relaxed up to 6 Å on each side of the interface, and the same atoms of each slab alone, for up to three pairs of endings. The values are those of the pair with the highest work of separation less the cost of its two cuts, which is the potential's less what the bare slabs gain in DFT.", "check_against_measurements": {"summary": "The works were compared with published values for 30 pairs. The 6 pairs of solid elements, whose values rest on estimated surface energies, were 0.27 J/m² off (root mean square), but the 24 of a metal on a carbide, nitride or boride, mostly measured as liquid drops and then raised by 28% (the median by which the solid metals' calculated surface energies exceed their liquids' measured surface tensions), were 1.3 J/m² too high on average, and their differences hardly beat predicting none (1.15 against 1.26 J/m²). The work functions of 41 faces, nearly all of elements, were 0.31 eV off, and 0.11 eV too low on average. Works between other compounds, and the distance, are unchecked. About a fifth of the library was added after this comparison: most of its magnets, ordered alloys and semimetals, every crystal of over 24 atoms, and those with Pr, Nd or a noble gas.", "properties": {"work of separation": {"bar": "missed, with an error in a change of 1.18 J/m², against a bar of 0.45 and 1.44 for predicting no change", "least_change_taken_as_resolved": "1.45 J/m²"}, "contact potential": {"bar": "missed, with an error in a change of 0.41 eV, against a bar of 0.30 and 0.82 for predicting no change", "least_change_taken_as_resolved": "0.45 eV"}}}, "warnings": ["Nothing tests whether the two crystals would react, or whether this interface could be grown. Other faces, endings or oxygen contents can give very different values."], "substrate": {"formula": "Ti2C", "space_group": "Fd-3m", "lattice_lengths_A": [8.612, 8.612, 8.612], "face": "(111)", "cells_in_the_ending": 1, "outer_planes_before_relaxing": "Ti₄, C₃ at 1.2 Å, Ti₄ at 2.4 Å", "bare_work_function_eV": 4.77}, "film": {"formula": "MgAg", "space_group": "Pm-3m", "lattice_lengths_A": [3.286, 3.286, 3.286], "face": "(111)", "cells_in_the_ending": 1, "outer_planes_before_relaxing": "Ag, Mg at 0.9 Å, Ag at 1.9 Å, Mg at 2.8 Å", "note": "The lattice lengths are the unstrained crystal's, and the bare levels the strained film's.", "bare_work_function_eV": 3.89}, "fit": "7 cells of MgAg(111) on 4 of Ti₂C(111), with [3-1-2] along [10-1], in 128.5 Å² and 242 atoms; the film is strained by −0.9% and −0.9% in the plane and +0.6% along its normal", "values": {"work_of_separation_J_per_m2": 2.92, "shortest_distance_across_A": 2.68, "contact_potential_eV": -0.87}, "standard_errors": {"work_of_separation_J_per_m2": 0.01, "contact_potential_eV": 0.16, "shortest_distance_across_A": 0.25}, "definitions": {"work_of_separation_J_per_m2": "The energy to part the interface into two relaxed slabs, with the film still strained.", "shortest_distance_across_A": "The shortest distance between an atom of the substrate and one of the film.", "contact_potential_eV": "The film's work function less the substrate's, on the bare faces that join.", "standard_errors": "Rough allowances for tied endings, a field in a slab, charge in r²SCAN's bands or a semimetal's gap on the k-mesh. They aren't statistical, and leave out the method's own error."}, "search": ["the learned potential PET-MAD, with D3's dispersion, relaxed 64 placings of 4 pairs of endings, and has a work of separation of 3.22 J/m² for this one", "Ti₂C ends, before relaxing and in one cell of its face, in Ti₄, C₃ at 1.2 Å, Ti₄ at 2.4 Å", "MgAg ends, before relaxing and in one cell of its face, in Ag, Mg at 0.9 Å, Ag at 1.9 Å, Mg at 2.8 Å"], "other_endings": ["in the same DFT with Ti₂C ending in C, Ti₄ at 1.3 Å, C₃ at 2.5 Å, which ranks 0.04 J/m² behind: contact potential −1.20 eV and work of separation 2.90 J/m² (its joined cell's furthest atom, of Ag, moved 2.00 Å; less sure, for a rearranged joined cell)", "in the same DFT with MgAg ending in Mg, Ag at 0.9 Å, Mg at 1.9 Å, Ag at 2.8 Å, which ranks 0.24 J/m² behind: contact potential −1.37 eV and work of separation 2.67 J/m² (its joined cell's furthest atom, of Ag, moved 1.20 Å)", "another pair of endings ties with the first, in this ranking or in the potential's alone, so its values could have come first"], "bonding": "shortest distance across 2.68 Å (Ag–Ti, the film's atom first); contacts within 1.17 times their covalent radii and 0.7 Å of both atoms' shortest: Ag–Ti 16.3 per nm² at 2.68–3.37 Å, Mg–Ti 11.7 per nm² at 2.95–3.17 Å", "structure": {"cell_A": [[12.179, 0.0, 0.0], [-6.089, 10.547, 0.0], [0.0, 0.0, 40.96]], "symbols": "C Ti Ti Ti Ti C C C Ti Ti Ti Ti C Ti Ti Ti Ti C C C Ti Ti Ti Ti C Ti Ti Ti Ti C C C Ti Ti Ti Ti C Ti Ti Ti Ti C C C Ti Ti Ti Ti C Ti Ti Ti Ti C C C Ti Ti Ti Ti C Ti Ti Ti Ti C C C Ti Ti Ti Ti C Ti Ti Ti Ti C C C Ti Ti Ti Ti C Ti Ti Ti Ti C C C Ti Ti Ti Ti C Ti Ti Ti Ti C C C Ti Ti Ti Ti C Ti Ti Ti Ti C C C Ti Ti Ti Ti C Ti Ti Ti Ti C C C Ti Ti Ti Ti C Ti Ti Ti Ti C C C Ti Ti Ti Ti Mg Ag Mg Ag Mg Ag Mg Ag Mg Ag Mg Ag Mg Ag Mg Ag Mg Ag Mg Ag Mg Ag Mg Ag Mg Ag Mg Ag Mg Ag Mg Ag Mg Ag Mg Ag Mg Ag Mg Ag Mg Ag Mg Ag Mg Ag Mg Ag Mg Ag Mg Ag Mg Ag Mg Ag Mg Ag Mg Ag Mg Ag Mg Ag Mg Ag Mg Ag Mg Ag Mg Ag Mg Ag Mg Ag Mg Ag Mg Ag Mg Ag Mg Ag Mg Ag Mg Ag Mg Ag Mg Ag Mg Ag Mg Ag Mg Ag", "substrate_atoms": 144, "positions_from_the_learned_potential_A": [[-0.0, 3.52, 6.73], [1.42, 2.7, 7.81], [-1.42, 2.7, 7.81], [-0.0, 5.16, 7.81], [12.17, 0.0, 7.92], [-1.52, 4.39, 9.04], [1.52, 4.4, 9.04], [-0.0, 1.76, 9.04], [-0.0, 3.52, 10.23], [4.63, 0.84, 10.25], [1.46, 0.84, 10.24], [3.04, 3.59, 10.24], [0.0, 0.0, 11.5], [-1.59, 4.44, 12.75], [1.59, 4.44, 12.75], [-0.0, 1.67, 12.75], [3.04, 1.76, 12.81], [4.57, 0.88, 13.97], [1.52, 0.88, 13.97], [3.04, 3.52, 13.97], [-0.0, 0.0, 15.12], [1.59, 2.6, 15.18], [4.49, 2.6, 15.18], [3.04, 0.08, 15.18], [3.04, 1.75, 16.43], [4.51, 0.91, 17.68], [1.59, 0.92, 17.7], [3.04, 3.44, 17.69], [0.0, 3.51, 17.78], [1.51, 2.65, 18.93], [-1.5, 2.63, 18.93], [-3.0, 10.54, 18.88], [3.05, 1.76, 19.99], [-1.51, 4.37, 20.1], [1.5, 4.39, 20.09], [0.01, 1.77, 20.1], [-3.04, 8.79, 6.73], [-1.63, 7.97, 7.81], [-4.47, 7.97, 7.81], [-3.05, 10.43, 7.81], [9.13, 5.28, 7.92], [-4.57, 9.67, 9.04], [-1.53, 9.67, 9.04], [-3.05, 7.04, 9.04], [-3.05, 8.79, 10.23], [1.58, 6.12, 10.25], [-1.59, 6.12, 10.24], [-0.0, 8.87, 10.24], [-3.04, 5.27, 11.5], [-4.64, 9.71, 12.75], [-1.45, 9.71, 12.75], [-3.04, 6.95, 12.75], [-0.0, 7.03, 12.81], [1.52, 6.15, 13.97], [-1.52, 6.15, 13.97], [-0.0, 8.79, 13.97], [-3.04, 5.27, 15.12], [-1.45, 7.87, 15.18], [1.45, 7.87, 15.18], [0.0, 5.36, 15.18], [-0.0, 7.03, 16.43], [1.45, 6.19, 17.7], [-1.46, 6.17, 17.69], [-0.01, 8.72, 17.68], [-3.04, 8.78, 17.74], [-1.51, 7.91, 18.89], [7.61, 7.9, 18.95], [-0.01, 5.25, 18.92], [-0.01, 7.02, 19.99], [-4.48, 9.67, 20.01], [-1.56, 9.6, 20.11], [-3.01, 7.08, 20.03], [6.09, 3.52, 6.73], [7.51, 2.7, 7.81], [4.67, 2.7, 7.81], [6.09, 5.16, 7.81], [6.08, 0.0, 7.92], [4.57, 4.39, 9.04], [7.61, 4.4, 9.04], [6.09, 1.76, 9.04], [6.09, 3.52, 10.23], [10.72, 0.84, 10.25], [7.55, 0.84, 10.24], [9.13, 3.59, 10.24], [6.09, 0.0, 11.5], [4.49, 4.44, 12.75], [7.68, 4.44, 12.75], [6.09, 1.67, 12.75], [9.13, 1.76, 12.81], [10.66, 0.88, 13.97], [7.61, 0.88, 13.97], [9.13, 3.52, 13.97], [6.09, 0.0, 15.12], [7.68, 2.6, 15.18], [10.58, 2.6, 15.18], [9.13, 0.08, 15.18], [9.14, 1.76, 16.43], [10.6, 0.92, 17.69], [7.67, 0.91, 17.68], [9.14, 3.44, 17.7], [6.08, 3.52, 17.74], [7.59, 2.6, 18.88], [4.57, 2.62, 18.89], [3.03, 10.55, 18.89], [9.14, 1.75, 19.99], [4.59, 4.34, 20.01], [7.58, 4.32, 20.01], [6.06, 1.82, 20.11], [3.04, 8.79, 6.73], [4.46, 7.97, 7.81], [1.62, 7.97, 7.81], [3.04, 10.43, 7.81], [3.04, 5.28, 7.92], [1.52, 9.67, 9.04], [4.56, 9.67, 9.04], [3.04, 7.04, 9.04], [3.04, 8.79, 10.23], [7.67, 6.12, 10.25], [4.5, 6.12, 10.24], [6.09, 8.87, 10.24], [3.05, 5.27, 11.5], [1.45, 9.71, 12.75], [4.64, 9.71, 12.75], [3.04, 6.95, 12.75], [6.09, 7.03, 12.81], [7.61, 6.15, 13.97], [4.57, 6.15, 13.97], [6.09, 8.79, 13.97], [3.04, 5.27, 15.12], [4.64, 7.87, 15.18], [7.54, 7.87, 15.18], [6.09, 5.36, 15.18], [6.09, 7.03, 16.45], [7.53, 6.19, 17.73], [4.64, 6.2, 17.72], [6.09, 8.7, 17.72], [3.05, 8.79, 17.74], [4.58, 7.91, 18.94], [1.5, 7.95, 18.88], [6.09, 5.28, 18.94], [6.09, 7.03, 20.16], [1.59, 9.66, 20.1], [4.51, 9.67, 20.02], [3.0, 7.1, 20.01], [10.45, 1.51, 34.23], [7.84, 2.01, 33.24], [9.58, 4.02, 32.4], [10.45, 1.51, 31.41], [7.84, 2.01, 30.45], [9.58, 4.01, 29.53], [10.45, 1.5, 28.59], [7.84, 2.01, 27.64], [9.57, 4.04, 26.67], [10.39, 1.53, 25.7], [7.77, 2.09, 24.94], [9.64, 3.84, 23.79], [10.49, 1.31, 22.7], [7.81, 2.15, 22.29], [6.1, 0.0, 34.23], [3.49, 0.5, 33.24], [5.23, 2.51, 32.4], [0.01, 10.55, 31.41], [3.49, 0.5, 30.45], [5.23, 2.51, 29.53], [0.01, 10.54, 28.59], [3.49, 0.5, 27.64], [5.22, 2.52, 26.73], [0.01, 10.55, 25.72], [3.45, 0.4, 24.94], [5.14, 2.3, 23.97], [6.13, 0.02, 22.68], [3.45, 0.42, 22.29], [3.49, 7.54, 34.23], [0.88, 8.04, 33.24], [2.62, 10.04, 32.4], [3.49, 7.53, 31.41], [0.88, 8.04, 30.45], [2.62, 10.04, 29.53], [3.49, 7.53, 28.59], [0.88, 8.03, 27.64], [2.63, 10.04, 26.73], [3.57, 7.57, 25.63], [0.99, 8.05, 24.94], [2.49, 10.24, 23.95], [3.7, 8.28, 22.64], [0.99, 8.01, 22.28], [-4.34, 9.04, 34.23], [5.23, 9.55, 33.24], [0.88, 1.0, 32.4], [-4.34, 9.04, 31.41], [5.23, 9.54, 30.45], [0.88, 1.0, 29.53], [-4.34, 9.04, 28.59], [5.23, 9.54, 27.64], [0.87, 0.98, 26.66], [-4.35, 8.96, 25.62], [5.28, 9.63, 24.84], [1.03, 1.14, 23.74], [-3.8, 8.48, 22.63], [6.04, 9.66, 22.2], [-0.86, 6.03, 34.23], [-3.47, 6.53, 33.24], [-1.73, 8.54, 32.4], [-0.86, 6.03, 31.41], [-3.47, 6.53, 30.45], [-1.73, 8.54, 29.53], [-0.86, 6.02, 28.59], [-3.47, 6.53, 27.64], [-1.74, 8.52, 26.72], [-0.81, 6.05, 25.66], [-3.42, 6.46, 24.84], [-1.48, 8.58, 23.94], [-1.08, 6.1, 22.68], [8.39, 5.73, 22.21], [2.62, 3.02, 34.23], [0.01, 3.52, 33.24], [1.75, 5.52, 32.4], [2.62, 3.01, 31.41], [0.01, 3.52, 30.45], [1.75, 5.52, 29.53], [2.62, 3.01, 28.59], [0.01, 3.51, 27.64], [1.77, 5.52, 26.67], [2.62, 2.95, 25.68], [0.01, 3.49, 24.91], [1.54, 5.57, 23.77], [2.79, 3.15, 22.69], [0.01, 3.52, 22.26], [6.97, 4.52, 34.23], [4.36, 5.02, 33.24], [6.1, 7.03, 32.4], [6.97, 4.52, 31.41], [4.36, 5.02, 30.45], [6.1, 7.03, 29.53], [6.97, 4.52, 28.59], [4.36, 5.02, 27.64], [6.1, 7.03, 26.66], [6.9, 4.57, 25.61], [4.26, 5.03, 24.84], [6.09, 7.03, 23.74], [6.18, 4.34, 22.61], [3.81, 5.68, 22.19]], "relaxed_positions_A": [[-0.0, 3.52, 6.73], [1.42, 2.7, 7.81], [-1.42, 2.7, 7.81], [-0.0, 5.16, 7.81], [12.17, 0.0, 7.92], [-1.52, 4.39, 9.04], [1.52, 4.4, 9.04], [-0.0, 1.76, 9.04], [-0.0, 3.52, 10.23], [4.63, 0.84, 10.25], [1.46, 0.84, 10.24], [3.04, 3.59, 10.24], [0.0, 0.0, 11.5], [-1.59, 4.44, 12.75], [1.59, 4.44, 12.75], [0.0, 1.67, 12.75], [3.04, 1.76, 12.81], [4.57, 0.88, 13.97], [1.52, 0.88, 13.97], [3.04, 3.52, 13.97], [0.0, 0.0, 15.12], [1.59, 2.6, 15.18], [4.49, 2.6, 15.18], [3.04, 0.08, 15.18], [3.04, 1.76, 16.44], [4.5, 0.92, 17.7], [1.6, 0.92, 17.72], [3.04, 3.43, 17.71], [0.0, 3.51, 17.8], [1.52, 2.65, 18.96], [-1.51, 2.63, 18.95], [-3.0, 10.54, 18.9], [3.06, 1.76, 20.02], [-1.49, 4.36, 20.14], [1.48, 4.38, 20.15], [0.01, 1.79, 20.15], [-3.04, 8.79, 6.73], [-1.63, 7.97, 7.81], [-4.47, 7.97, 7.81], [-3.05, 10.43, 7.81], [9.13, 5.28, 7.92], [-4.57, 9.67, 9.04], [-1.53, 9.67, 9.04], [-3.05, 7.04, 9.04], [-3.05, 8.79, 10.23], [1.58, 6.12, 10.25], [-1.59, 6.12, 10.24], [-0.0, 8.87, 10.24], [-3.04, 5.27, 11.5], [-4.64, 9.71, 12.75], [-1.45, 9.71, 12.75], [-3.04, 6.95, 12.75], [0.0, 7.03, 12.81], [1.52, 6.15, 13.97], [-1.52, 6.15, 13.97], [0.0, 8.79, 13.97], [-3.04, 5.27, 15.12], [-1.45, 7.87, 15.18], [1.45, 7.87, 15.18], [0.0, 5.36, 15.18], [0.0, 7.03, 16.44], [1.45, 6.19, 17.72], [-1.44, 6.18, 17.71], [-0.0, 8.71, 17.69], [-3.05, 8.78, 17.76], [-1.51, 7.92, 18.91], [7.61, 7.9, 18.95], [-0.01, 5.26, 18.95], [-0.0, 7.04, 20.02], [-4.46, 9.65, 20.06], [-1.59, 9.6, 20.14], [-3.01, 7.09, 20.06], [6.09, 3.52, 6.73], [7.51, 2.7, 7.81], [4.67, 2.7, 7.81], [6.09, 5.16, 7.81], [6.08, 0.0, 7.92], [4.57, 4.39, 9.04], [7.61, 4.4, 9.04], [6.09, 1.76, 9.04], [6.09, 3.52, 10.23], [10.72, 0.84, 10.25], [7.55, 0.84, 10.24], [9.13, 3.59, 10.24], [6.09, 0.0, 11.5], [4.49, 4.44, 12.75], [7.68, 4.44, 12.75], [6.09, 1.67, 12.75], [9.13, 1.76, 12.81], [10.66, 0.88, 13.97], [7.61, 0.88, 13.97], [9.13, 3.52, 13.97], [6.09, 0.0, 15.12], [7.68, 2.6, 15.18], [10.58, 2.6, 15.18], [9.13, 0.08, 15.18], [9.14, 1.76, 16.44], [10.59, 0.93, 17.71], [7.68, 0.91, 17.7], [9.14, 3.43, 17.72], [6.08, 3.52, 17.76], [7.59, 2.61, 18.9], [4.57, 2.62, 18.91], [3.03, 10.55, 18.91], [9.13, 1.75, 20.02], [4.6, 4.34, 20.06], [7.55, 4.31, 20.06], [6.07, 1.85, 20.15], [3.04, 8.79, 6.73], [4.46, 7.97, 7.81], [1.62, 7.97, 7.81], [3.04, 10.43, 7.81], [3.04, 5.28, 7.92], [1.52, 9.67, 9.04], [4.56, 9.67, 9.04], [3.04, 7.04, 9.04], [3.04, 8.79, 10.23], [7.67, 6.12, 10.25], [4.5, 6.12, 10.24], [6.09, 8.87, 10.24], [3.05, 5.27, 11.5], [1.45, 9.71, 12.75], [4.64, 9.71, 12.75], [3.04, 6.95, 12.75], [6.09, 7.03, 12.81], [7.61, 6.15, 13.97], [4.57, 6.15, 13.97], [6.09, 8.79, 13.97], [3.04, 5.27, 15.12], [4.64, 7.87, 15.18], [7.54, 7.87, 15.18], [6.09, 5.36, 15.18], [6.09, 7.03, 16.46], [7.53, 6.2, 17.74], [4.65, 6.2, 17.74], [6.09, 8.69, 17.74], [3.06, 8.79, 17.76], [4.58, 7.9, 18.96], [1.51, 7.94, 18.89], [6.09, 5.28, 18.96], [6.09, 7.03, 20.18], [1.61, 9.64, 20.14], [4.51, 9.66, 20.06], [3.0, 7.12, 20.06], [10.44, 1.5, 34.32], [7.84, 2.0, 33.34], [9.57, 4.01, 32.5], [10.44, 1.5, 31.51], [7.83, 2.0, 30.55], [9.57, 4.01, 29.62], [10.44, 1.5, 28.69], [7.83, 2.0, 27.73], [9.57, 4.04, 26.75], [10.38, 1.54, 25.75], [7.75, 2.1, 25.0], [9.63, 3.84, 23.84], [10.49, 1.3, 22.74], [7.81, 2.17, 22.32], [6.09, -0.01, 34.32], [3.49, 0.5, 33.34], [5.22, 2.5, 32.5], [0.0, 10.54, 31.51], [3.49, 0.49, 30.55], [5.22, 2.5, 29.62], [0.0, 10.54, 28.69], [3.48, 0.49, 27.73], [5.22, 2.53, 26.8], [0.01, 10.55, 25.8], [3.45, 0.37, 24.99], [5.11, 2.29, 24.0], [6.11, 0.01, 22.71], [3.4, 0.41, 22.32], [3.48, 7.53, 34.32], [0.88, 8.03, 33.34], [2.61, 10.03, 32.5], [3.48, 7.52, 31.51], [0.88, 8.03, 30.55], [2.61, 10.03, 29.62], [3.48, 7.52, 28.69], [0.87, 8.02, 27.73], [2.64, 10.04, 26.8], [3.58, 7.55, 25.71], [1.01, 8.07, 25.0], [2.48, 10.26, 24.0], [3.73, 8.29, 22.69], [1.03, 7.99, 22.31], [-4.35, 9.03, 34.32], [5.23, 9.54, 33.34], [0.87, 0.99, 32.5], [-4.35, 9.03, 31.51], [5.23, 9.53, 30.55], [0.87, 0.99, 29.62], [-4.34, 9.03, 28.69], [5.22, 9.53, 27.73], [0.86, 0.98, 26.74], [-4.37, 8.96, 25.71], [5.26, 9.63, 24.91], [1.03, 1.14, 23.82], [-3.8, 8.47, 22.68], [6.06, 9.68, 22.24], [-0.87, 6.02, 34.32], [-3.47, 6.52, 33.34], [-1.74, 8.53, 32.5], [-0.87, 6.02, 31.51], [-3.47, 6.52, 30.55], [-1.74, 8.53, 29.62], [-0.87, 6.02, 28.69], [-3.47, 6.52, 27.73], [-1.74, 8.51, 26.79], [-0.8, 6.06, 25.72], [-3.41, 6.46, 24.91], [-1.47, 8.55, 23.99], [-1.06, 6.1, 22.73], [8.41, 5.74, 22.25], [2.61, 3.01, 34.32], [0.01, 3.51, 33.34], [1.74, 5.51, 32.5], [2.61, 3.0, 31.51], [0.01, 3.51, 30.55], [1.74, 5.51, 29.62], [2.61, 3.0, 28.69], [0.0, 3.5, 27.73], [1.77, 5.5, 26.75], [2.63, 2.93, 25.74], [0.02, 3.5, 24.98], [1.55, 5.58, 23.83], [2.77, 3.15, 22.74], [-0.0, 3.52, 22.32], [6.96, 4.51, 34.32], [4.36, 5.02, 33.34], [6.09, 7.02, 32.5], [6.96, 4.51, 31.51], [4.36, 5.01, 30.55], [6.09, 7.02, 29.62], [6.96, 4.51, 28.69], [4.35, 5.01, 27.73], [6.1, 7.03, 26.75], [6.91, 4.58, 25.7], [4.26, 5.01, 24.91], [6.1, 7.04, 23.79], [6.18, 4.35, 22.67], [3.8, 5.68, 22.25]], "largest_force_eV_per_A": 0.017}, "run_times": ["structure search with the learned potential PET-MAD and D3 (242 atoms): 421 s on 16 vCPUs (Intel Xeon).", "r²SCAN+rVV10 relaxation of a slab in our DFT code, 7 runs (98 to 242 atoms): 135 to 1,344 s each on 16 vCPUs (AMD EPYC, Intel Xeon).", "r²SCAN+rVV10 single point of a slab in our DFT code, 3 runs (242 atoms): 472 to 712 s each on 60 vCPUs (AMD EPYC).", "r²SCAN+rVV10 single point of a slab in our DFT code, 4 runs (98 to 144 atoms): 127 to 346 s each on 16 vCPUs (AMD EPYC)."]}